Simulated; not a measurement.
{"formula": "MnGaGe", "space_group": "P4/nmm", "property": "magnetic moments under pressure", "method": {"name": "r²SCAN, from cells of slightly less and more volume with the shape and atoms relaxed, at 0 K", "program": "dft", "known_error": "In our tests of r²SCAN on three strongly magnetic metals, the net moment's fall with pressure was within 12% of the measured one in two of them, but three times too small in YFe₂, and in 29 crystals whose d ln m/d ln V was 1 or more, another meta-GGA found no magnetic order in half, and typically differed by a factor of two in the rest."}, "notes": ["r²SCAN can give V, Cr or Mn moments that are too large, or that the real metal lacks, and may then make it far too soft. In one test, on ten metals in which a third or more of the atoms were of those elements and had at least 1 μB, three bulk moduli were 24 to 43% below the measured ones, and the rest within 18%.", "The remaining notes are on the crystal's structure and ground state.", "r²SCAN can give a metal moments that are too large, or that the real one lacks, and can choose the wrong order.", "r²SCAN's large moments on Mn made several metals' volumes over 5% too large in our tests."], "values": {"log_moment_slope_with_log_volume": 0.84, "hydrostatic_bulk_modulus_GPa": 74.5}, "structure": {"origin_choice": 2, "cell": {"a": 4.055, "c": 5.904}, "sites": [["Mn", "2a", 0.75, 0.25, 0], ["Ga", "2c", 0.25, 0.25, 0.2995], ["Ge", "2c", 0.25, 0.25, 0.7227]], "relaxed_in": "r²SCAN", "starting_structure": "a calculated one from the Materials Project"}, "ground_state": {"method": "r²SCAN", "program": "dft", "energy_above_hull_meV_per_atom": 41, "magnetic_order": "antiferromagnetic"}, "notes_on_the_results": {"notes": ["With 2% less and more volume (steps of 0.02 in ln V), and the shape and atoms relaxed, in the same magnetic order, the pressure changes by +1.55 and −1.43 GPa, which is a bulk modulus of 74.5 GPa. Each 1% of volume changes a by 0.40% and c by 0.20%.", "The integral of the spin density's size, which is 1.28 μB per atom, changes by −1.73% when squeezed and by +1.63% when stretched, so d ln m/d ln V is 0.84."]}, "run_times": {"this_property": ["r²SCAN relaxation in a fixed cell, 5 runs (6 atoms, 864 k-points, spin-polarised): from 16 s (1 step) to 64 s (3 steps) on 16 vCPUs (AMD EPYC), summing to 3.2 min."]}}